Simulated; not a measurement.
{"formula": "La3CoSb", "space_group": "Pm-3m", "property": "Bader charges", "method": {"name": "r²SCAN+rVV10, with Bader's analysis of the density", "program": "our DFT code", "known_error": "In our tests on over 100 crystals, our DFT code's and VASP's mean charges of an element differed by 0.01 e in the median, and by about 0.3 e at most, in perchlorates, where our DFT code's match a calculation with all the electrons."}, "notes": ["A Bader charge is not an oxidation state: in a salt it's usually smaller, and in an alloy it also counts how the atoms share the space.", "Our own script averages the atoms' charges, and gives any maximum of the density on a bond between two like atoms of a non-metal or metalloid to those atoms.", "Electrons between the atoms, as in an electride, count as an atom's unless the density has a maximum there.", "The values leave out spin–orbit coupling.", "The remaining notes are on the crystal's structure and ground state.", "r²SCAN puts the magnetic metals Cr, Fe and Co too low in energy beside many of their compounds, so one that has been made can seem unstable, most of all where that element is among its competing phases."], "caution": "The crystal's structure or ground state is in some doubt; see the notes after the results.", "values": {"mean_charges_e": {"La": 1.05, "Co": -1.29, "Sb": -1.86}, "mean_basin_volumes_Å3": {"La": 25.6, "Co": 18.8, "Sb": 48.2}}, "structure": {"cell": {"a": 5.24}, "sites": [["La", "3c", 0, 0.5, 0.5], ["Co", "1b", 0.5, 0.5, 0.5], ["Sb", "1a", 0, 0, 0]], "relaxed_in": "r²SCAN+rVV10", "starting_structure": "a calculated one from the Alexandria database"}, "ground_state": {"method": "r²SCAN+rVV10", "program": "our DFT code", "energy_above_hull_meV_per_atom": 106, "magnetic_order": "antiferromagnetic"}, "notes_on_the_results": {"notes": ["The remaining notes are on the crystal's structure and ground state.", "Another structure of this formula, one from Alexandria in space group Pnma, lies 95 meV per atom below the crystal.", "DFT often gives a metal weak moments that the real one lacks, so this one's may not be real."]}, "run_times": {"this_property": ["Our DFT code, r²SCAN+rVV10 single point with Bader charges, 2 runs (10 atoms, 7×7×7 k-mesh, spin-polarised): 29 to 44 s each on 16 vCPUs (Intel Xeon)."]}}